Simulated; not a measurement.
{"formula": "CaYb2O4", "space_group": "Pnma", "property": "electric field gradients and quadrupole couplings", "method": {"name": "r²SCAN", "program": "dft", "known_error": "In our tests on 74 crystals, none a known magnet or with a U, 83 quadrupole couplings lay typically 10% from the measured ones, but small ones can be far off, and in four salts with nearly degenerate d orbitals Fe's Mössbauer splittings were mostly 1.6 to 3 times too large."}, "notes": ["The gradients are for atoms at rest. Vzz is the tensor's principal value of largest size. A coupling is the size of eQVzz/h, for the isotope's tabulated quadrupole moment Q (Stone, IAEA, INDC(NDS)-0833, 2021). A site's number counts its element's sites in the structure's order.", "Spin–orbit coupling is left out, which can move the gradients at and beside Yb. In our tests it moved some heavy elements' by next to nothing, and Bi's in Bi₂Se₃ by over half.", "The gradients are those of the magnetic state, whose order, uneven filling of the orbitals or slight distortion can give a site a gradient or an asymmetry that the structure's symmetry forbids. Where it makes a site's atoms differ, the largest is given. An NQR line leaves out the hyperfine field of that order, which would split it.", "The remaining notes are on the crystal's structure and ground state.", "r²SCAN binds trivalent Yb too weakly, by about 0.6 eV for each Yb atom beyond its usual error, and divalent YbCl₂ by 0.4, in our tests against measurement. It also puts Yb's filled 4f levels too high, which narrows the gap of a compound of divalent Yb or closes it.", "Beside the open 4f shell of trivalent Ce, Eu or Yb, the gap in r²SCAN usually opens at the 4f levels, and was 4 to 8 times too narrow in our tests on five oxides.", "With spin–orbit coupling a gap in r²SCAN is usually too narrow, so it needn't be nearer the real one than the gap without.", "r²SCAN can choose the wrong magnetic order, or give one to a crystal that really has none."], "caution": "Some of these results are doubtful; see the notes after them.", "structure": {"cell": {"a": 9.685, "b": 3.311, "c": 11.54}, "sites": [["Ca", "4c", 0.2458, 0.25, 0.1474], ["Yb", "4c", 0.082, 0.25, 0.3878], ["Yb", "4c", 0.0749, 0.25, 0.8886], ["O", "4c", 0.0753, 0.25, 0.5815], ["O", "4c", 0.2835, 0.25, 0.816], ["O", "4c", 0.3648, 0.25, 0.518], ["O", "4c", 0.5011, 0.25, 0.2891]], "relaxed_in": "r²SCAN", "starting_structure": "a measured one from the Crystallography Open Database"}, "values": {"sites": {"Ca": {"Vzz_1e21_V_per_m2": 1.44, "asymmetry": 0.03, "isotope": "43Ca", "quadrupole_coupling_size_MHz": 1.43, "highest_NQR_line_MHz": 0.305}, "Yb1": {"Vzz_1e21_V_per_m2": null}, "Yb2": {"Vzz_1e21_V_per_m2": null}, "O1": {"Vzz_1e21_V_per_m2": -1.71, "asymmetry": 0.32, "Vzz_axis": "at 19° to its shortest bond (to Yb)", "isotope": "17O", "quadrupole_coupling_size_MHz": 1.06, "highest_NQR_line_MHz": 0.312}, "O2": {"Vzz_1e21_V_per_m2": -2.19, "asymmetry": 0.51, "Vzz_axis": "towards a neighbouring Yb", "isotope": "17O", "quadrupole_coupling_size_MHz": 1.35, "highest_NQR_line_MHz": 0.388}, "O3": {"Vzz_1e21_V_per_m2": -0.89, "asymmetry": 0.64, "Vzz_axis": "at 48° to its shortest bond (to Yb)", "isotope": "17O", "quadrupole_coupling_size_MHz": 0.549, "highest_NQR_line_MHz": 0.154}, "O4": {"Vzz_1e21_V_per_m2": -2.17, "asymmetry": 0.93, "Vzz_axis": "along b", "isotope": "17O", "quadrupole_coupling_size_MHz": 1.34, "highest_NQR_line_MHz": 0.359}}}, "ground_state": {"method": "r²SCAN", "program": "dft", "energy_above_hull_meV_per_atom": 40, "magnetic_order": "ferromagnetic", "kind_of_order_is_decided_in_this_method": false}, "notes_on_the_results": {"notes": ["In 10²¹ V/m², Vzz comes out as +11.9 (asymmetry 0.78) at Yb1 and +7.79 (asymmetry 0.69) at Yb2. That isn't given as a value, since the f shell may be partly filled, and this calculation can't be relied on for which of its orbitals are filled.", "By Löwdin's projections, O1's p orbital along the axis of Vzz holds 1.68 electrons, and the two across it 1.65 each on average; O2's p orbital along the axis of Vzz holds 1.69 electrons, and the two across it 1.66 each on average; O4's p orbital along the axis of Vzz holds 1.69 electrons, and the two across it 1.65 each on average. These counts move charge from anions to cations, so they compare only between sites with like neighbours, and to about 0.03 electron. In our tests an imbalance of under 0.2 electron followed the gradient poorly.", "Where the asymmetry is near 1, Vzz's sign and axis say little.", "The remaining notes are on the crystal's structure and ground state.", "The magnetic order is undecided, since the lowest states are too close to rank with confidence.", "The ground state's band edges weren't searched for again with spin–orbit coupling, so its gap with that may be too wide."]}, "run_times": {"this_property": ["r²SCAN single point with electric field gradients (28 atoms, 96 k-points, spin-polarised): 3.1 min on 16 vCPUs (AMD EPYC).", "r²SCAN single point (28 atoms, 96 k-points, spin-polarised): 4.8 min on 16 vCPUs (AMD EPYC).", "Together these used 2.1 vCPU-hours."]}}